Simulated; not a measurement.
{"film": "amorphous In–Ga–Zn oxide (In:Ga:Zn = 10:1:1)", "defect": "one added H", "method": "Plane-wave PAW DFT in VASP 6.6.1, with the potentials In_d, Ga_d_GW, Zn, O and H, at 450 eV, in a periodic amorphous cell of about 72 metal atoms, made self-consistent at the one k-point (¼, ¼, ¼). Each run begins with a rough one in PBEsol, which in a charged cell gives a BRMIX warning, as it starts from neutral atoms. Every run is a single point at a structure that r²SCAN relaxed in our DFT code, in a cell that a learned potential had quenched. A defect's structure is a minimum from a search about one site. It needn't be the lowest there, nor its charge the stable one. The cell has one defect for about 100 O, and a uniform background cancels any charge. Its O are matched to the perfect film's by the least movement, which also names any vacant site, and a distance from the defect is from the nearest of that site and its H. r²SCAN and LAK are meta-GGAs, and HSE06 is a screened hybrid. A quadrupole coupling, as NMR sees it, is C_Q = eQV_zz/h, where V_zz is the largest principal value in size of the electric field gradient at the nucleus, with the atoms at rest and no spin. η is that tensor's asymmetry, from 0 to 1, and near 1 the sign of C_Q means little. Q is 2.85783 for ²H, −25.58 for ¹⁷O, 772 for ¹¹⁵In, 107 for ⁷¹Ga and 122 for ⁶⁷Zn, in mb (Pyykkö, Mol. Phys. 116, 1328, 2018), the last good to 8%. The cores are frozen, so their polarisation is left out. The atoms described are any H, any hydroxyl's O, the nearest metal to any H on metal and, where electrons are trapped, the nearby metal or pair of metals whose spheres gain most s electrons in r²SCAN. Beside an H, those must also match the metals that hold the electrons in our DFT code. If that leaves no O or no metal, the most changed one is added, which is that within 4 Å whose 1s level the defect moves most, up or down. In, Ga and Zn count as bonded to O within 2.65, 2.35 and 2.5 Å, and to H within 2.45, 2.2 and 2.25, and H to O within 1.3.", "film's_making": "The film is modelled by 7 cubic, periodic and stoichiometric cells of 177 atoms, with no surface and no hydrogen of their own. A learned potential cooled each from a melt, at 30 K/ps from 1,900 to 700 K, at no pressure. Most compositions were cooled more slowly, but those like this one then tend to crystallise. 1 more of this film's cells was dropped for beginning to crystallise. r²SCAN relaxed the cells to zero pressure, though a cube keeps a shear stress of about 1 GPa, and aged them: it put a vacancy (neutral, and +2) or a proton at each O, or a hydride beside each metal atom, relaxed, undid that and relaxed again, and kept any form that was over 0.04 eV lower with no O–O or metal–metal bond. A wider search can still find lower ones. A sputtered or ALD film isn't made so, and its structure may differ.", "known_errors": "Against PySCF's r²SCAN with all electrons in 11 small molecules, the gradients at In, Ga and Zn were on average 10 to 12% too small with the usual potentials, and 2 to 4% with semicore ones, which free the next s and p shells. With either they were about 4% too small at O, and 3% too large at H. In four cells of amorphous InGaZnO₄, semicore potentials raised In's by 10%, Ga's by 9% and Zn's by 4%. No value here is corrected for that. In five defects' cells with the usual potentials, a cutoff of 600 eV or four k-points moved an element's in r²SCAN by under 1% on average. No larger cell was tried, and no second code has repeated a film.", "lab_check": "Against seven measured couplings of Zn, Ga and O in crystalline oxides and hydroxides, r²SCAN's median miss was 20%, which misses our bar of 15%, LAK's 20% and HSE06's 18%. r²SCAN's were 20 to 26% too small at three Ga, 43% at the one Zn, and up to 17% too large at three O. With semicore potentials, which we tried afterwards, its median miss was 18%. We found none at In or H, or in a film.", "series": "Quadrupole couplings: added H atoms in amorphous In–Ga–Zn oxide (In:Ga:Zn = 10:1:1)", "cell": {"name": "cell 1, site 141", "atoms_with_no_defect": "In60 Ga6 Zn6 O105", "side_Å": 13.34, "film's_density_g/cm³": 6.57}, "charge": "+1", "hydrogen_is": "a hydroxyl", "atoms_within_4_Å_of_the_defect_or_described_below,_by_their_numbers_in_this_cell,_xyz_in_Å": "H 177: 0.00 0.00 0.00; O 171: 0.12 -0.15 0.96; O 88: 0.59 -2.00 -1.21; O 90: 1.05 0.79 -2.04; In 18: 0.39 -2.42 0.88; In 25: -0.25 2.03 1.71; O 155: -1.74 -0.32 -2.03; In 9: 2.28 -0.73 -1.27; Ga 60: -1.21 -2.07 -1.63; O 169: -2.24 1.71 0.93; O 143: 2.86 0.90 0.05; In 51: 2.37 -0.08 1.89; O 160: 2.48 -1.90 0.73; In 56: 1.72 2.57 -1.06; In 54: -3.11 0.73 -0.82; O 166: -1.63 -2.87 0.01; O 128: 0.23 3.33 0.18; O 114: 1.48 1.57 2.86; In 8: -0.22 0.05 -3.61; O 145: 1.37 -1.25 3.35; O 140: -1.20 1.17 3.46; In 38: -2.89 0.25 2.51; O 124: -3.75 -0.61 0.66", "nuclei": [{"nucleus": "²H of atom 177", "is": "a hydroxyl's H", "neighbours_(and_how_many_O_each_metal_has)": "nearest O at 0.974 and 2.41 Å; its O has In at 2.29 Å (6 O), In at 2.34 Å (6 O), In at 2.43 Å (6 O)", "C_Q_MHz": {"r²SCAN": 0.274, "LAK": 0.275, "HSE06": 0.276}, "η": {"r²SCAN": 0.05, "LAK": 0.05, "HSE06": 0.05}}, {"nucleus": "¹⁷O of atom 171", "is": "a hydroxyl's O", "neighbours_(and_how_many_O_each_metal_has)": "In at 2.29 Å (6 O), In at 2.34 Å (6 O), In at 2.43 Å (6 O); H at 0.974 Å", "from_the_defect_Å": 0.97, "in_the_perfect_film": "In at 2.12 Å (6 O), In at 2.19 Å (6 O), In at 2.20 Å (6 O)", "moved_from_there_Å": 0.37, "in_the_perfect_film_in_r²SCAN": {"C_Q_MHz": -4.49, "η": 0.84}, "C_Q_MHz": {"r²SCAN": -6.18, "LAK": -6.5, "HSE06": -6.14}, "η": {"r²SCAN": 0.74, "LAK": 0.65, "HSE06": 0.79}}, {"nucleus": "¹¹⁵In of atom 18", "is": "the most changed metal within 4 Å", "neighbours": "O at 2.08, 2.14, 2.16, 2.24, 2.26 and 2.29 Å; nearest metal Ga at 2.99 Å", "from_the_defect_Å": 2.6, "in_the_perfect_film": "O at 2.08, 2.12, 2.13, 2.20, 2.24 and 2.37 Å; nearest metal Ga at 2.95 Å", "moved_from_there_Å": 0.15, "in_the_perfect_film_in_r²SCAN": {"C_Q_MHz": -194, "η": 0.69}, "C_Q_MHz": {"r²SCAN": -259, "LAK": -257, "HSE06": -273}, "η": {"r²SCAN": 0.53, "LAK": 0.53, "HSE06": 0.52}}], "other_atoms_within_4_Å": {"columns": "the atom (and its neighbours), its distance from the defect in Å, C_Q in MHz in the perfect film in r²SCAN, the same here in r²SCAN, LAK and HSE06, and η here in r²SCAN", "rows": ["O 88 (In2Ga) 2.41 -4.03 3.90 3.58 4.12 0.94", "O 90 (In3) 2.43 6.05 5.59 5.11 5.89 0.28", "In 25 (6 O) 2.67 233 251 251 262 0.73", "O 155 (In2Ga) 2.70 6.60 6.49 6.09 6.76 0.39", "In 9 (5 O) 2.71 -148 -192 -188 -204 0.66", "Ga 60 (4 O) 2.90 15.0 14.8 -14.7 15.3 0.99", "O 169 (In4) 2.96 1.81 1.65 1.52 1.73 0.84", "O 143 (In4) 3.00 -2.76 -2.71 -2.48 2.93 1.00", "In 51 (6 O) 3.03 111 200 199 210 0.05", "O 160 (In3Ga) 3.21 -2.63 -2.33 -2.19 -2.42 0.20", "In 56 (6 O) 3.27 205 224 224 234 0.32", "In 54 (5 O) 3.30 -117 -102 -99 -110 0.86", "O 166 (In3Ga) 3.31 2.31 2.28 -2.06 2.46 0.92", "O 128 (In3) 3.35 5.94 5.91 5.40 6.25 0.51", "O 114 (In4) 3.58 -2.72 -2.65 -2.46 -2.83 0.58", "In 8 (5 O) 3.61 227 232 227 245 0.31", "O 145 (In3) 3.83 4.32 2.23 2.02 2.42 0.36", "O 140 (In4) 3.84 2.52 2.14 2.10 2.17 0.72", "In 38 (6 O) 3.84 139 127 126 134 0.37", "O 124 (In3Zn) 3.86 -1.91 -1.96 -1.79 -2.12 0.72"]}, "run_times": ["r²SCAN ground state, with core levels and field gradients, in VASP, 2 runs (177 to 178 atoms): 693 to 815 s each on 16 vCPUs (AMD EPYC).", "LAK ground state, with core levels and field gradients, in VASP (178 atoms): 1,146 s on 16 vCPUs (AMD EPYC).", "HSE06 ground state, with core levels and field gradients, in VASP (178 atoms): 4,736 s on 16 vCPUs (AMD EPYC)."]}